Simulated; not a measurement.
{"formula": "SrYSi3", "space_group": "Cmcm", "property": "relaxed structure and formation energy", "method": {"name": "r²SCAN", "program": "dft", "known_error": "On alloys and other crystals with few anions or none in our tests, it missed measured formation enthalpies by 0.05 eV per atom and volumes by 1.5% on average. Its competing phases and elements may have used any of our builds. Put on one zero, their energies agreed within 0.13 meV per atom in nine of ten, but about one magnetic run in fifty ended in another state."}, "notes": ["The hull is built from a list of measured and predicted phases of these elements, in the same method. Most of those were relaxed by a learned potential and then loosely by DFT, which in a few left the potential's cell as it was.", "In our tests the cohesive energies of 22 transition metals missed by 0.4 eV per atom on average, and a compound carries its elements' errors in proportion.", "The states at the Fermi level are averaged over about 0.1 eV.", "A label such as Si1 counts that element's sites, in the structure's order.", "Our list of phases has no other structure of this formula, so none was compared."], "values": {"formation_energy_eV_per_atom": -0.508, "energy_above_hull_meV_per_atom": 109, "cohesive_energy_eV_per_atom": 4.49, "band_gap_eV": 0.0, "states_at_fermi_level_per_eV_per_atom": 0.51, "unenhanced_sommerfeld_coefficient_mJ_per_K2_per_mol_of_atoms": 1.21, "density_g_per_cm3": 3.88, "volume_Å3_per_atom": 22.34, "magnetic_order": "none", "dimensions_of_bonding": 3, "is_polar": false, "nearest_neighbours_Å": {"Si–Si": 2.31, "Y–Si": 3.05, "Sr–Si": 3.09}, "neighbours": {"Sr": "7 Si (2 at 3.09, 4 at 3.15 and 1 at 3.56 Å) and 4 Sr at 3.89 Å", "Y": "12 Si (2 at 3.05, 2 at 3.18 and 8 at 3.19 Å)", "Si1": "2 Si at 2.39 Å (120° apart), 5 Sr (4 at 3.15 and 1 at 3.56 Å) and 2 Y at 3.18 Å", "Si2": "3 Si (2 at 2.31 and 1 at 2.32 Å) and 6 Y (2 at 3.05 and 4 at 3.19 Å)", "Si3": "3 Si (1 at 2.32 and 2 at 2.39 Å), 2 Sr at 3.09 Å and 4 Y at 3.19 Å"}, "shortest_distances_of_other_pairs_Å": {"Y–Y": 3.93, "Sr–Y": 3.98}, "lowest_mixture_of_other_formulas": [{"formula": "Y3Si5", "space_group": "P-62c", "share_of_atoms": 0.533, "formation_energy_eV_per_atom": -0.725, "structure_is_from": "our own calculations"}, {"formula": "SrSi", "space_group": "Cmcm", "share_of_atoms": 0.267, "formation_energy_eV_per_atom": -0.547, "structure_is_from": "the Materials Project"}, {"formula": "SrSi2", "space_group": "P4_132", "share_of_atoms": 0.2, "formation_energy_eV_per_atom": -0.424, "structure_is_from": "the Materials Project"}], "energy_above_that_mixture_meV_per_atom": 109}, "structure": {"cell": {"a": 4.264, "b": 25.331, "c": 4.136}, "sites": [["Sr", "4c", 0, 0.2003, 0.25], ["Y", "4c", 0, 0.9341, 0.25], ["Si", "4c", 0, 0.3407, 0.25], ["Si", "4c", 0, 0.5204, 0.25], ["Si", "4c", 0, 0.6118, 0.25]], "relaxed_in": "r²SCAN", "before_relaxation": {"source": "a guess, made by putting other elements into a known structure and scaling its cell", "space_group": "Cmcm", "cell": {"a": 4.462, "b": 25.049, "c": 3.96}, "sites": [["Sr", "4c", 0, 0.2014, 0.25], ["Y", "4c", 0, 0.9319, 0.25], ["Si", "4c", 0, 0.3337, 0.25], ["Si", "4c", 0, 0.5226, 0.25], ["Si", "4c", 0, 0.6148, 0.25]]}}, "notes_on_the_results": {"notes": ["DFT reaches this structure both by itself and after a learned potential has taken the relaxation's first steps. No distortion of lower symmetry was looked for, except any that an order of spins or orbitals brings, so the crystal may be unstable against one.", "The formation energy is relative to fcc Sr (ferromagnetic in r²SCAN, unlike the real metal; the moments lower that metal by about 8 meV per Sr atom), hcp Y (ferromagnetic in r²SCAN, unlike the real metal; the moments lower that metal by about 40 meV per Y atom) and diamond Si.", "No moments survive from a start with parallel spins. The first, coarse run had moments, which died in the relaxation."]}, "run_times": {"relaxation_and_ground_state": ["The learned potential PET-MAD, first guess at the structure, which DFT may not use (10 atoms): 15 s on 4 vCPUs (AMD EPYC).", "r²SCAN single point, 5 runs (10 atoms): from 7 s (144 k-points, light settings) to 23 s (384 k-points) on 4 vCPUs (Intel Xeon), summing to 87 s.", "r²SCAN relaxation, 3 runs (10 atoms): from 10 s (384 k-points, 6 steps) to 29 s (243 k-points, spin-polarised, 7 steps) on 16 vCPUs, summing to 53 s.", "r²SCAN relaxation (10 atoms, 80 k-points, 7 steps): 32 s on 4 vCPUs (Intel Xeon).", "r²SCAN single point with band energies (10 atoms, 196 k-points, bands at 179 k-points): 7 s on 16 vCPUs (AMD EPYC).", "Together these used 25 vCPU-minutes."]}}